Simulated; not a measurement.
{"series": "AlH3(N(CH3)3)* → AlH3* + N(CH3)3* on Al₃Ti(110)", "what_changes": "the layer that covers the face", "about": "These values are gathered from the members' own records, and the series may have further members that aren't given here. A pair of members is compared in the methods that have both. The methods disagree on it if two put it in opposite orders, each by more than any stated margin, and it's otherwise too close to tell if one is within that margin. Signs are counted likewise. A percentage is null where the mean size is within the margin. Agreement between methods doesn't show that they're right.", "quantities": [{"quantity": "the top above the free molecule, in eV", "methods_and_checks": ["Plane-wave PAW DFT. rev-vdW-DF2 made the structures and vibrations, from starts that learned potentials proposed, and r²SCAN+rVV10, optB88-vdW and RPBE are single points on those structures. optB88-vdW is close kin to rev-vdW-DF2, so their agreement shows little. RPBE has no dispersion, so it binds large fragments too weakly, to the slab and to each other. A star marks what is adsorbed. Energies are electronic, with no zero-point energy unless they say so. PET-MAD ran with D3 dispersion. A covered cell keeps its whole layer, and no barrier to getting through that is counted. Against 15 barriers of small molecules on Ru, Rh, Ir and NiAl, derived from measurements (three are those of functionals that match molecular beams, one of them RPBE), the mean absolute error was 0.41 eV (46% of the mean size) in rev-vdW-DF2, 0.50 (55%) in r²SCAN+rVV10, 0.35 (39%) in optB88-vdW and 0.16 (18%) in RPBE. On average rev-vdW-DF2 put the 7 from the gas 0.56 eV (77%) too low, the 5 splittings on the surface 0.29 eV (31%) too low and the 3 recombinations 0.28 eV (22%) too high. In rev-vdW-DF2, 29 differences between them of over 0.2 eV (0.87 on average) were 58% off, and 86% had the right sign. So rev-vdW-DF2 missed our pass mark (0.2 eV and 25%, with differences under 50% off and 85% right in sign). RPBE met it. Trends between faces are barely tested. No measured case had a halogen, a precursor or a large ligand, or was on Mo or a silicide. That check is of clean faces. Among spectators only two values were checked, water's binding among O on Ru and CO's barrier to burning among O on Rh (with 0.44 of a layer, against the measured 0.5), and the mean absolute error was 0.18 eV (20% of the mean size) in rev-vdW-DF2, 0.33 (37%) in r²SCAN+rVV10, 0.18 (21%) in optB88-vdW and 0.27 (30%) in RPBE. These are too few for a pass."], "members": [{"member": "none", "rev-vdW-DF2": -0.89, "r²SCAN+rVV10": -0.98, "optB88-vdW": -0.84, "RPBE": -0.17}, {"member": "CH3CH(CH3)O*, 5 in the cell, or 3.6 a nm²", "note": "On the lowest proposed path DFT found no saddle, and its start relaxed straight to the products. Its own record lists doubts. ", "rev-vdW-DF2": -0.13, "r²SCAN+rVV10": -0.31, "optB88-vdW": -0.21, "RPBE": 1.46}, {"member": "N(CH3)2*, 5 in the cell, or 3.6 a nm²", "note": "On the lowest proposed path DFT found no saddle, and its start relaxed straight to the products. Its own record lists doubts.", "rev-vdW-DF2": -0.6, "r²SCAN+rVV10": -0.79, "optB88-vdW": -0.66, "RPBE": 0.72}, {"member": "I*, 9 in the cell, or 6.4 a nm²", "note": "On the lowest proposed path DFT couldn't converge this step's saddle, so the barrier is only an estimate, which may be too high or too low. Its own record lists doubts. ", "rev-vdW-DF2": -0.33, "r²SCAN+rVV10": -0.32, "optB88-vdW": -0.27, "RPBE": 0.7}, {"member": "Br*, 10 in the cell, or 7.1 a nm²", "note": "On the lowest proposed path DFT couldn't converge this step's saddle, so the barrier is only an estimate, which may be too high or too low. Its own record lists doubts.", "r²SCAN+rVV10": 0.25, "optB88-vdW": 0.23, "RPBE": 1.44}, {"member": "CH3*, 10 in the cell, or 7.1 a nm²", "note": "Its own record lists doubts. ", "rev-vdW-DF2": -0.63, "r²SCAN+rVV10": -0.79, "optB88-vdW": -0.62, "RPBE": 0.72}, {"member": "Cl*, 14 in the cell, or 10.0 a nm²", "note": "Its own record lists doubts. ", "rev-vdW-DF2": 0.57, "r²SCAN+rVV10": 0.53, "optB88-vdW": 0.46, "RPBE": 2.02}, {"member": "F*, 21 in the cell, or 15.0 a nm²", "note": "Its own record lists doubts.", "rev-vdW-DF2": 0.6, "r²SCAN+rVV10": 0.74, "optB88-vdW": 0.32, "RPBE": 1.37}, {"member": "Al*, 24 in the cell, or 17.1 a nm²", "r²SCAN+rVV10": -0.11, "optB88-vdW": -0.11, "RPBE": 0.59}, {"member": "Ti*, 25 in the cell, or 17.9 a nm²", "note": "Its own record lists doubts.", "rev-vdW-DF2": -3.43, "r²SCAN+rVV10": -3.62, "optB88-vdW": -3.32, "RPBE": -2.72}]}]}